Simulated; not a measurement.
{"material": "amorphous Si₆₆N₃₄ at 2.551 g/cm³", "nominal_atomic_percent": {"N": 34.0, "Si": 66.0}, "how_its_cells_were_made": "Learned potentials (NEPs) cooled 6 melts of about 100 atoms (starting temperature 3000 to 3900 K) at 5.3 to 97 K/ps, at the stated density. Of several coolings of each, the amorphous one of lowest energy was annealed by the learned potential PET-MAD. The amorphous ones were 6 from NEP89. VASP, in r²SCAN+rVV10 without spin, then relaxed each glass's atoms at 0 K. Springs hindered gas molecules from forming while it was hot. The density is an input. So fast a quench leaves far more dangling bonds than a real film has, and the composition may really crystallise or unmix.", "cell": "Number 6 of 6. One cell's values scatter about the glass's.", "atoms_in_the_cell": {"N": 34, "Si": 66}, "structure": {"method": "A learned potential's quench, last relaxed in r²SCAN+rVV10 by our DFT code.", "cubic_cell_side_angstrom": 11.489, "positions_angstrom": {"N": [[11.15, 6.07, 9.46], [1.55, 4.54, 6.33], [8.7, 9.09, 7.75], [10.87, 7.54, 6.98], [2.72, 2.07, 2.96], [4.28, 6.55, 8.85], [6.13, 5.87, 1.71], [8.66, 6.53, 8.72], [6.34, 5.71, 10.25], [3.89, 4.15, 4.57], [3.69, 6.59, 3.21], [2.58, 1.97, 5.71], [8.53, 6.47, 0.18], [8.38, 7.04, 5.88], [6.06, 6.16, 4.54], [10.04, 8.4, 1.39], [4.08, 6.68, 0.18], [2.79, 9.16, 3.61], [1.45, 7.13, 5.04], [3.67, 4.41, 1.74], [1.0, 7.34, 2.32], [1.85, 7.05, 7.87], [5.43, 2.48, 2.72], [3.77, 4.24, 10.44], [3.62, 1.78, 9.17], [5.68, 8.45, 2.57], [8.19, 7.13, 3.09], [0.82, 9.76, 5.57], [6.31, 5.79, 7.34], [3.91, 4.01, 7.53], [10.49, 8.12, 4.21], [1.31, 5.11, 0.11], [1.44, 3.78, 9.04], [3.78, 6.31, 6.12]], "Si": [[11.17, 8.48, 2.64], [8.32, 3.78, 5.98], [7.04, 8.98, 8.4], [1.1, 6.84, 0.62], [4.38, 5.82, 4.61], [9.72, 3.31, 7.85], [3.1, 7.84, 8.82], [9.57, 6.66, 10.21], [3.88, 10.0, 8.14], [2.69, 1.77, 1.21], [9.83, 2.73, 2.15], [6.85, 9.25, 1.45], [2.71, 4.03, 0.37], [1.61, 11.29, 0.73], [0.3, 7.36, 8.46], [8.24, 3.4, 0.47], [0.84, 0.02, 10.06], [6.42, 1.52, 3.81], [7.81, 10.1, 4.97], [4.87, 10.58, 10.23], [9.17, 7.49, 7.32], [5.27, 1.24, 9.48], [6.36, 2.52, 5.97], [11.46, 9.45, 9.6], [9.53, 0.39, 1.86], [8.74, 2.32, 4.22], [2.93, 0.97, 4.33], [0.4, 4.66, 10.16], [11.37, 11.05, 6.29], [10.82, 8.16, 11.34], [4.61, 5.61, 7.45], [2.25, 7.5, 3.52], [9.93, 10.28, 8.05], [3.18, 3.45, 9.02], [2.05, 6.22, 6.35], [6.99, 9.77, 10.62], [8.79, 7.99, 4.47], [4.36, 9.6, 2.87], [10.17, 1.04, 9.91], [2.9, 7.92, 11.23], [7.15, 5.43, 0.3], [1.7, 10.43, 4.2], [3.03, 3.61, 5.99], [5.85, 10.31, 6.63], [9.38, 0.35, 5.39], [7.52, 11.08, 2.82], [6.84, 1.73, 11.2], [8.53, 7.67, 1.46], [6.49, 6.93, 3.04], [4.94, 11.26, 4.51], [0.12, 10.77, 2.44], [3.92, 3.32, 3.08], [5.16, 1.62, 1.24], [0.13, 8.14, 5.5], [4.38, 5.97, 1.69], [8.5, 0.03, 11.2], [3.56, 10.01, 0.61], [4.62, 5.75, 10.33], [1.37, 1.36, 6.83], [2.57, 0.47, 8.59], [9.9, 3.36, 10.24], [7.2, 5.8, 5.84], [0.63, 3.51, 7.47], [6.89, 6.6, 8.8], [6.59, 0.86, 7.57], [8.95, 0.99, 7.69]]}}, "density": {"method": "It's an input.", "g_per_cm3": 2.55}, "pressure": {"method": "The static pressure at that density, in r²SCAN+rVV10 by our DFT code.", "known_error": "It was within 1.5 GPa of VASP's in 19 films. It depends on the quench, and isn't a prediction of a deposited film's stress.", "gpa": -0.1}, "thermal_conductivity": {"method": "Calculated by the harmonic theory of Allen and Feldman, in r²SCAN+rVV10 without spin, by our plane-wave PAW DFT code. That relaxed the cell's atoms again at its volume, to 0.003 eV/Å, and found its force constants by perturbation theory, at 500 eV and the k-point (¼, ¼, ¼). They were interpolated to 4×4×4 wavevectors. The long-ranged forces of the Born charges are left out in this cell, where the filled and empty levels at that k-point, which may be a defect's, lie within 0.5 eV, and the levels there are smeared by 0.05 eV. A mode's diffusivity sums its couplings to the others by the heat flux, and we gave that sum's delta function a Gaussian's standard deviation of 1.4 meV, which is four spacings of the lower half of the modes. The modes have Bose–Einstein statistics, and the structure is frozen at every temperature. Anharmonicity, the long free paths of sound waves, any electrons' heat and a film's interfaces are left out.", "known_error": "It failed its check, and can read far too low. For 17 films of silicon nitride, silicon and carbon at room temperature, it gave a median 0.7 of the measured value, and 0.4 to 1.0 for eight in ten. It told them apart no better than one constant does. Hydrogenated silicon came out at a third of the measured value, and a bulk diamond-like carbon at under a tenth. Three carbon films read 0.8 to 1.5 at room temperature, and 0.4 to 0.9 at 100 K.", "cautions": ["Some of these results are doubtful; see the notes after them."], "at_300_k_w_per_m_k": 0.943, "along_x_y_and_z_at_300_k_w_per_m_k": [0.97, 0.712, 1.15], "by_temperature_w_per_m_k": {"100 K": 0.445, "150 K": 0.652, "200 K": 0.79, "250 K": 0.881, "300 K": 0.943, "400 K": 1.02, "500 K": 1.06, "600 K": 1.08}, "notes_on_the_results": {"cautions": ["In this cell, halving or doubling the Gaussian changes the value at 100 K by 14%."]}}, "run_times": ["r²SCAN+rVV10 relaxation, perturbation theory and Allen–Feldman sums in our DFT code (100 atoms): 665 s on 16 vCPUs (AMD EPYC)."]}